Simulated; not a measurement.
{"formula": "RbTlSnTe2", "space_group": "C2/m", "property": "Bader charges", "method": {"name": "r²SCAN+rVV10, with Bader's analysis of the density", "program": "our DFT code", "known_error": "In our tests on over 100 crystals, our DFT code's and VASP's mean charges of an element differed by 0.01 e in the median, and by about 0.3 e at most, in perchlorates, where our DFT code's match a calculation with all the electrons."}, "notes": ["A Bader charge is not an oxidation state: in a salt it's usually smaller, and in an alloy it also counts how the atoms share the space.", "Our own script averages the atoms' charges, and gives any maximum of the density on a bond between two like atoms of a non-metal or metalloid to those atoms.", "The values leave out spin–orbit coupling."], "caution": "The crystal's structure or ground state is in some doubt; see the notes after the results.", "structure": {"cell": {"a": 19.105, "b": 4.731, "c": 9.446, "beta": 112.62}, "sites": [["Rb", "4i", 0.0951, 0, 0.2708], ["Tl", "4i", 0.2649, 0, 0.8132], ["Sn", "4i", 0.4338, 0, 0.3186], ["Te", "4i", 0.1163, 0, 0.8987], ["Te", "4i", 0.3164, 0, 0.4287]], "relaxed_in": "r²SCAN+rVV10", "starting_structure": "a calculated one from the Alexandria database"}, "values": {"mean_charges_e": {"Rb": 0.78, "Tl": 0.38, "Sn": 0.47, "Te": -0.82}, "mean_basin_volumes_Å3": {"Rb": 30.2, "Tl": 33.8, "Sn": 35.3, "Te": 46.6}}, "ground_state": {"method": "r²SCAN+rVV10", "program": "our DFT code", "energy_above_hull_meV_per_atom": 83, "magnetic_order": "none"}, "notes_on_the_results": {"notes": ["The basins leave out 2% of the cell, where the density is under 0.001 electrons per bohr³.", "The remaining notes are on the crystal's structure and ground state.", "The crystal's relaxation moved far from the starting structure.", "In r²SCAN+rVV10, a gap as narrow as this crystal's is often half the real one, or less."]}, "run_times": {"this_property": ["Our DFT code, r²SCAN+rVV10 single point with Bader charges (10 atoms, 108 k-points): 21 s on 16 vCPUs (Intel Xeon)."]}}